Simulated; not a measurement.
{"formula": "PbY2O2", "space_group": "I4/mmm", "property": "optical response and colour of a metal", "method": {"name": "r²SCAN", "program": "dft", "known_error": "In our tests on 21 metals, its reflectance near 633 nm missed the measured one by 4 percentage points in the median, but by 19 to 28 in copper, TiN and AuAl₂, and in an earlier test by 38 in VN."}, "notes": ["The spectrum is that of independent particles, without local fields or spin–orbit coupling. The free electrons' damping isn't calculated, but taken as 0.1 eV. The transitions between bands are smeared by 0.1 eV, and their lifetimes, which would smooth peaks and dips, are left out.", "The lowest plasmon is taken as the first energy at which ε₁ rises through zero with an ε₂ under 2, or under 5 if that zero is sharp. The strongest peak of energy loss can lie far higher."], "values": {"unscreened_plasma_energy_of_free_electrons_eV": 4.93, "least_unscreened_plasma_energy_over_polarisations_eV": 0.52, "polarisation_of_plasmon_and_onset": "across c", "lowest_plasmon_eV": 2.31, "interband_onset_eV": null, "width_of_clear_window_above_plasmon_eV": 0.29, "reflectance_percent": {"450 nm": 22, "550 nm": 44, "633 nm": 66, "650 nm": 67}, "permittivity_at_633_nm": {"ε1": 0.37, "ε2": 0.49}, "dip_in_reflectance": {"wavelength_nm": 520, "reflectance_percent": 10}, "interband_ε2": {"0.5 eV": 4.5, "0.75 eV": 1.4, "1 eV": 0.74, "1.25 eV": 0.44, "1.5 eV": 0.29, "2 eV": 0.15, "3 eV": 3.9, "5 eV": 4.9}, "colour_CIELAB": {"L*": 70, "a*": 29, "b*": 31, "C*": 42}, "sunlight_absorbed_by_an_opaque_piece_percent": 44, "daylight_through_a_10_nm_film_percent": 82, "width_of_hyperbolic_range_eV": 1.96, "absorption_of_a_small_sphere_in_water_um2_per_um3": {"400 to 700 nm": 29, "700 to 1350 nm": 2.5}, "mean_interband_ε2_from_800_to_2500_nm": 1.1}, "structure": {"cell": {"a": 3.822, "c": 14.132}, "sites": [["Pb", "2a", 0, 0, 0], ["Y", "4e", 0, 0, 0.329], ["O", "4d", 0, 0.5, 0.25]], "relaxed_in": "r²SCAN", "starting_structure": "a calculated one, made by putting other elements into a structure from the Materials Project or the Crystallography Open Database and relaxing it with the learned potential PET-OMat"}, "ground_state": {"method": "r²SCAN", "program": "dft", "energy_above_hull_meV_per_atom": 0, "magnetic_order": "none"}, "notes_on_the_results": {"notes": ["A reflectance is a flat surface's at normal incidence, and the colour is that of its mirror reflection in daylight. They and ε are means over polarisations. The film is free-standing, and the sunlight is AM1.5G. The sphere is far smaller than the wavelength, and a value for a range is a mean over photon energy. The dip is the lowest clear local minimum from 390 to 750 nm, and its place is only rough.", "The crystal is so anisotropic that the film is calculated from the whole tensor of ε, and not from its mean. The film's value is the daylight that passes through flat grains which are much wider than the wavelength, averaged over all their orientations, for unpolarised light that falls face on. A single crystal 10 nm thick would pass 72 to 93%, depending on its orientation. A film whose grains are far smaller than its thickness would pass 80%, by Bruggeman's effective medium. We haven't tested either model of the grains against a measured film, and grains of a size between them can give a value outside both.", "The free electrons' plasma energy is 4.93 eV (6.0 across c and 0.5 along c). The plasmon is given for light polarised across c, where the crystal conducts best. With the transitions between bands, the lowest plasmon lies at 2.31 eV, where that polarisation's ε₁ rises through zero and ε₂, with the free electrons' part, is 0.41. By axis, the lowest plasmons are: 2.31 eV across c and 7.18 eV (a zero at 0.16 eV is too damped) along c.", "Up to 8 eV, the mean ε₂ of the transitions between bands has a local peak of 14 at 4.0 eV. For light polarised across c, the ε₂ of the transitions between bands is already over 1 at 0.3 eV, the lowest energy that is looked at, so no onset is given. But it falls under 1 higher up. Counting only energies below 5 eV, it stays there longest from 0.99 eV, and that stretch ends at 2.60 eV. It stays under 1 from the plasmon up to 2.60 eV, which is a clear window of 0.29 eV.", "At 633 nm, by axis, ε is −3.8 + 0.65i across c and 8.7 + 0.17i along c. Depending on the polarisation, it reflects 87% across c and 24% along c, a contrast of 63 points.", "Between 0.5 and 5 eV, a small sphere of it in water absorbs with its most prominent peak at 1.98 eV, where its cross-section for each volume is 225 μm² per μm³ and ε is −3.6 + 0.63i for the polarisation that absorbs most. The sphere's plasmon needs ε₁ near −3.5 and a small ε₂.", "From 0.3 eV, the lowest energy that is looked at, to 2.26 eV the crystal is hyperbolic: ε₁ is negative for one polarisation and positive for another, and in both larger in size than ε₂. The loss matters least at 1.44 eV, where ε is −13 + 1.6i across c and 7.9 + 0.23i along c. Its upper end is set by the negative ε₁, and just beyond it ε is −0.41 + 0.43i across c."]}, "run_times": {"this_property": ["r²SCAN single point with independent-particle optics (5 atoms, 576 k-points, 66 bands, k·p interpolation between the k-points): 30 s on 4 vCPUs (Intel Xeon)."]}}